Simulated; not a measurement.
{"formula": "Hf2Co2Ni5", "space_group": "C2/m", "property": "orbital make-up of the electronic states", "method": {"name": "r²SCAN, with Löwdin's projections of the states", "program": "our DFT code", "known_error": "In our tests on 61 crystals, our DFT code and VASP agreed within 0.05 eV on a centre and 1 point on a share nine times in ten, but another choice of orbitals often changes a share by 10 to 60% of itself, and typically moves a centre by 0.1 eV, or by 0.3 for an early metal's d and 0.7 for a metal's p."}, "notes": ["Our DFT code projects the states on free atoms' orbitals, made orthogonal by Löwdin's method, and our own script averages over energy, so counts and shares are approximate.", "A shell's centre is the mean energy of the middle 80% of its filled states, over all its element's atoms, and its marks are the means around their 10% and 90% points. Its count includes its share of the bonds, so a formally empty shell has one too.", "Energies are from the Fermi level, and states are counted down to −12 eV, or −17 for Hf 5d. A shell may have gaps between its marks, so its centre is a mean and needn't be a level. Weight in a distant band can pull a mark far out, and the centre too.", "Densities of states are of both spins, and are converged to about 5%, except beside narrow peaks and in dips. Those at the Fermi level are averaged over about 0.1 eV, so beside a steep edge they take in its tail.", "The rest of the states lies in shells that aren't named, such as most elements' outer s, or in no orbital, as between the atoms. Most metals' empty p shells aren't projected on, so their neighbours' counts and shares take in part of that weight.", "These states are calculated without spin–orbit coupling, which would split Hf 5d.", "The remaining notes are on the crystal's structure and ground state.", "r²SCAN puts the magnetic metals Cr, Fe and Co too low in energy beside many of their compounds, so one that has been made can seem unstable, most of all where that element is among its competing phases.", "r²SCAN can give a metal moments that are too large, or that the real one lacks, and can choose the wrong order."], "caution": "The crystal's structure or ground state is in some doubt; see the notes after the results.", "structure": {"cell": {"a": 4.6, "b": 8.156, "c": 6.283, "beta": 106.4}, "sites": [["Hf", "4i", 0.3911, 0, 0.7295], ["Co", "4e", 0.25, 0.25, 0], ["Ni", "2a", 0, 0, 0], ["Ni", "8j", 0.1339, 0.1645, 0.3462]], "relaxed_in": "r²SCAN", "starting_structure": "a calculated one, made by putting other elements into a structure from the Materials Project or the Crystallography Open Database and relaxing it with the learned potential PET-OMat"}, "values": {"filled_shells": {"Hf 5d": {"electrons_per_atom": 3.2, "centre_eV": -2.86, "lower_mark_eV": -5.1, "upper_mark_eV": -0.7}, "Co 3d": {"electrons_per_atom": 7.8, "centre_eV": -2.67, "lower_mark_eV": -4.7, "upper_mark_eV": -0.7}, "Ni 3d": {"electrons_per_atom": 8.8, "centre_eV": -2.07, "lower_mark_eV": -3.8, "upper_mark_eV": -0.7}}, "states_at_the_fermi_level_per_eV_per_atom": 0.64, "mean_states_per_eV_per_atom_in_ranges_from_the_fermi_level": {"−1.5 to 0 eV": 1.62, "−0.3 to 0 eV": 0.71, "0 to 0.3 eV": 0.7, "0 to 1.5 eV": 0.68}, "shares_at_the_fermi_level_percent": {"Ni 3d": 40, "Co 3d": 27, "Hf 5d": 19, "the rest": 14}, "states_at_the_fermi_level_per_eV_per_atom_of_its_element": {"Hf 5d": 0.55, "Co 3d": 0.77, "Ni 3d": 0.47}}, "ground_state": {"method": "r²SCAN", "program": "our DFT code", "energy_above_hull_meV_per_atom": 43, "magnetic_order": "antiferromagnetic", "kind_of_order_is_decided_in_this_method": false}, "notes_on_the_results": {"notes": ["Within 1.5 eV of the Fermi level the density of states, per eV and atom and averaged over about 0.1 eV, is highest (2.28) at −1.00 eV. Within 1.5 eV of the Fermi level it is lowest (0.54) at +1.10 eV.", "The remaining notes are on the crystal's structure and ground state.", "The magnetic order is undecided, since the lowest states are too close to rank with confidence."]}, "run_times": {"this_property": ["Our DFT code, r²SCAN single point with density of states (18 atoms, 243 k-points, 1,734-point k-mesh for the density of states, spin-polarised): 2.5 min on 16 vCPUs (AMD EPYC)."]}}